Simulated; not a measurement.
{"formula": "NaAgMgI4", "space_group": "Imma", "property": "Bader charges", "method": {"name": "r²SCAN+rVV10, with Bader's analysis of the density", "program": "our DFT code", "known_error": "In our tests on over 100 crystals, our DFT code's and VASP's mean charges of an element differed by 0.01 e in the median, and by about 0.3 e at most, in perchlorates, where our DFT code's match a calculation with all the electrons."}, "notes": ["A Bader charge is not an oxidation state: in a salt it's usually smaller, and in an alloy it also counts how the atoms share the space.", "Our own script averages the atoms' charges, and gives any maximum of the density on a bond between two like atoms of a non-metal or metalloid to those atoms.", "The values leave out spin–orbit coupling.", "The remaining notes are on the crystal's structure and ground state.", "r²SCAN+rVV10 puts Cu's and Ag's filled d levels too high, so such a compound's gap is typically 1 to 2 eV too narrow, and can close.", "With spin–orbit coupling a gap in r²SCAN+rVV10 is usually too narrow, so it needn't be nearer the real one than the gap without."], "values": {"mean_charges_e": {"Na": 0.85, "Ag": 0.37, "Mg": 1.68, "I": -0.72}, "mean_basin_volumes_Å3": {"Na": 9.5, "Ag": 25.6, "Mg": 6.8, "I": 49.1}}, "structure": {"cell": {"a": 8.675, "b": 8.828, "c": 12.51}, "sites": [["Na", "4c", 0.25, 0.25, 0.25], ["Ag", "4e", 0, 0.25, 0.6377], ["Mg", "4a", 0, 0, 0], ["I", "8h", 0, 0.0054, 0.2295], ["I", "8i", 0.2346, 0.25, 0.9984]], "relaxed_in": "r²SCAN+rVV10", "starting_structure": "a calculated one from the Alexandria database"}, "ground_state": {"method": "r²SCAN+rVV10", "program": "our DFT code", "energy_above_hull_meV_per_atom": 39, "magnetic_order": "none"}, "run_times": {"this_property": ["Our DFT code, r²SCAN+rVV10 single point with Bader charges (14 atoms, 72 k-points): 58 s on 4 vCPUs (Intel Xeon)."]}}